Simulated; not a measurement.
{"formula": "Rb2ThPuSe4", "space_group": "P2/m", "property": "Bader charges", "method": {"name": "r²SCAN+rVV10, with Bader's analysis of the density", "program": "our DFT code", "known_error": "In our tests on over 100 crystals, our DFT code's and VASP's mean charges of an element differed by 0.01 e in the median, and by about 0.3 e at most, in perchlorates, where our DFT code's match a calculation with all the electrons."}, "notes": ["A Bader charge is not an oxidation state: in a salt it's usually smaller, and in an alloy it also counts how the atoms share the space.", "Our own script averages the atoms' charges, and gives any maximum of the density on a bond between two like atoms of a non-metal or metalloid to those atoms.", "Electrons between the atoms, as in an electride, count as an atom's unless the density has a maximum there.", "The values leave out spin–orbit coupling.", "The remaining notes are on the crystal's structure and ground state.", "A partly filled 5f shell has several states in r²SCAN, and a calculation can end in one that is up to 0.1 eV per atom above the lowest, with another gap and another ranking of the magnetic orders. In our tests, r²SCAN's volumes for metals with moments on plutonium ran from 6% too small to 10% too large.", "The ground state's moments on plutonium are the spins alone, without the orbital moments that spin–orbit coupling brings. The real moments on plutonium, and their order, may be quite different, and in many such metals they vanish.", "DFT can miss strong correlation in the 5f bands of plutonium, so the real states at the Fermi level may be quite different.", "r²SCAN+rVV10 can give a metal moments that are too large, or that the real one lacks, and can choose the wrong order."], "caution": "The crystal's structure or ground state is in some doubt; see the notes after the results.", "structure": {"cell": {"a": 7.492, "b": 4.321, "c": 8.296, "beta": 107.38}, "sites": [["Rb", "1a", 0, 0, 0], ["Rb", "1e", 0.5, 0.5, 0], ["Th", "1f", 0, 0.5, 0.5], ["Pu", "1g", 0.5, 0, 0.5], ["Se", "2m", 0.2299, 0, 0.7044], ["Se", "2n", 0.2578, 0.5, 0.2974]], "relaxed_in": "r²SCAN+rVV10", "starting_structure": "a calculated one from the Alexandria database"}, "values": {"mean_charges_e": {"Rb": 0.78, "Th": 2.16, "Pu": 1.55, "Se": -1.32}, "mean_basin_volumes_Å3": {"Rb": 28.6, "Th": 23.0, "Pu": 23.3, "Se": 38.2}}, "ground_state": {"method": "r²SCAN+rVV10", "program": "our DFT code", "energy_above_hull_meV_per_atom": 24, "magnetic_order": "antiferromagnetic", "kind_of_order_is_decided_in_this_method": false}, "notes_on_the_results": {"notes": ["The remaining notes are on the crystal's structure and ground state.", "The magnetic order is undecided, since the lowest states are too close to rank with confidence.", "Spin–orbit coupling takes the ground state's density of states at the Fermi level from 0.33 to 0.67 per eV per atom. So large a change may come from a sharp peak, and is then unreliable."]}, "run_times": {"this_property": ["Our DFT code, r²SCAN+rVV10 single point with Bader charges (16 atoms, 168 k-points, spin-polarised): 8.5 min on 16 vCPUs (Intel Xeon)."]}}